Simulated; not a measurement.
{"formula": "Cs2Hg3Cl8", "space_group": "C2/m", "property": "orbital make-up of the electronic states", "method": {"name": "r²SCAN+rVV10, with Löwdin's projections of the states", "program": "our DFT code", "known_error": "In our tests on 61 crystals, our DFT code and VASP agreed within 0.05 eV on a centre and 1 point on a share nine times in ten, but another choice of orbitals often changes a share by 10 to 60% of itself, and typically moves a centre by 0.1 eV, or by 0.3 for an early metal's d and 0.7 for a metal's p."}, "notes": ["Our DFT code projects the states on free atoms' orbitals, made orthogonal by Löwdin's method, and our own script averages over energy, so counts and shares are approximate.", "A shell's centre is the mean energy of the middle 80% of its filled states, over all its element's atoms, and its marks are the means around their 10% and 90% points. Its count includes its share of the bonds, so a formally empty shell has one too.", "Energies are from the valence-band top, and states are counted down to −17 eV. A shell may have gaps between its marks, so its centre is a mean and needn't be a level. Weight in a distant band can pull a mark far out, and the centre too.", "The shares of the highest filled and the lowest empty state are means over any states that are degenerate with them. Those within 0.3 eV can differ, since a flatter band nearby can outweigh that state.", "The empty d shell of Cs isn't projected on, so the other atoms' shares take in part of that weight.", "These states are calculated without spin–orbit coupling, which would split Cs 5p and Hg 5d.", "The remaining notes are on the crystal's structure and ground state.", "The gap of a halide in r²SCAN+rVV10 is typically 25 to 35% too narrow, by our tests."], "caution": "Some of these results are doubtful; see the notes after them.", "values": {"filled_shells": {"Cs 5p": {"electrons_per_atom": 6.0, "centre_eV": -6.06, "lower_mark_eV": -6.2, "upper_mark_eV": -5.4}, "Hg 5d": {"electrons_per_atom": 9.9, "centre_eV": -5.06, "lower_mark_eV": -5.7, "upper_mark_eV": -3.3}, "Cl 3p": {"electrons_per_atom": 5.6, "centre_eV": -1.24, "lower_mark_eV": -3.8, "upper_mark_eV": -0.3}}, "shares_within_0.3_eV_of_the_valence_band_top_percent": {"Cl 3p": 87, "Hg 5d": 10, "the rest": 3}, "shares_within_0.3_eV_of_the_conduction_band_bottom_percent": {"Cl 3p": 29, "Hg 5d": 2, "the rest": 69}, "shares_of_the_highest_filled_state_percent": {"Cl 3p": 84, "Hg 5d": 13, "the rest": 3}, "shares_of_the_lowest_empty_state_percent": {"Cl 3p": 25, "Hg 5d": 3, "the rest": 72}}, "structure": {"cell": {"a": 15.629, "b": 10.319, "c": 5.671, "beta": 106.57}, "sites": [["Cs", "4i", 0.2644, 0, 0.9811], ["Hg", "2a", 0, 0, 0], ["Hg", "4h", 0, 0.3062, 0.5], ["Cl", "4i", 0.1103, 0, 0.3791], ["Cl", "4i", 0.3987, 0, 0.595], ["Cl", "8j", 0.0989, 0.2345, 0.8856]], "relaxed_in": "r²SCAN+rVV10", "starting_structure": "a calculated one from the Alexandria database"}, "ground_state": {"method": "r²SCAN+rVV10", "program": "our DFT code", "energy_above_hull_meV_per_atom": 49, "magnetic_order": "none"}, "notes_on_the_results": {"notes": ["The highest energy at which Cs 5p holds most of the states is −5.97 eV, and the next band begins 0.10 eV above that.", "The rest of the states lies in shells that aren't named, such as most elements' outer s, or in no orbital, as between the atoms. At the conduction-band bottom it is so large that the named shells are a poor description. Most metals' empty p shells aren't projected on, so their neighbours' counts and shares take in part of that weight.", "The remaining notes are on the crystal's structure and ground state.", "The crystal's relaxation moved far from the starting structure."]}, "run_times": {"this_property": ["Our DFT code, r²SCAN+rVV10 single point with density of states (13 atoms, 45 k-points, 490-point k-mesh for the density of states): 33 s on 16 vCPUs (Intel Xeon)."]}}